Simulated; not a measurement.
{"formula": "Li2AuTl", "space_group": "F-43m", "property": "orbital make-up of the electronic states", "method": {"name": "r²SCAN, with Löwdin's projections of the states", "program": "our DFT code", "known_error": "In our tests on 61 crystals, our DFT code and VASP agreed within 0.05 eV on a centre and 1 point on a share nine times in ten, but another choice of orbitals often changes a share by 10 to 60% of itself, and typically moves a centre by 0.1 eV, or by 0.3 for an early metal's d and 0.7 for a metal's p."}, "notes": ["Our DFT code projects the states on free atoms' orbitals, made orthogonal by Löwdin's method, and our own script averages over energy, so counts and shares are approximate.", "A shell's centre is the mean energy of the middle 80% of its filled states, over all its element's atoms, and its marks are the means around their 10% and 90% points. Its count includes its share of the bonds, so a formally empty shell has one too.", "Energies are from the Fermi level, and states are counted down to −12 eV, or −17 for Tl 6s and Tl 6p. A shell may have gaps between its marks, so its centre is a mean and needn't be a level. Weight in a distant band can pull a mark far out, and the centre too.", "Densities of states are of both spins, and are converged to about 5%, except beside narrow peaks and in dips. Those at the Fermi level are averaged over about 0.1 eV, so beside a steep edge they take in its tail.", "The rest of the states lies in shells that aren't named, such as most elements' outer s, or in no orbital, as between the atoms. Most metals' empty p shells aren't projected on, so their neighbours' counts and shares take in part of that weight.", "These states are calculated without spin–orbit coupling, which would split Au 5d and Tl 6p.", "The remaining notes are on the crystal's structure and ground state.", "A real form can lie above another if it is made at high pressure or temperature. DFT can also misrank two forms, as r²SCAN puts rutile above anatase, and hcp Co above bcc."], "caution": "The crystal's structure or ground state is in some doubt; see the notes after the results.", "structure": {"cell": {"a": 6.584}, "sites": [["Li", "4a", 0, 0, 0], ["Li", "4c", 0.25, 0.25, 0.25], ["Au", "4b", 0.5, 0.5, 0.5], ["Tl", "4d", 0.75, 0.75, 0.75]], "relaxed_in": "r²SCAN", "starting_structure": "a measured one from the Crystallography Open Database"}, "values": {"filled_shells": {"Au 5d": {"electrons_per_atom": 9.7, "centre_eV": -4.55, "lower_mark_eV": -5.1, "upper_mark_eV": -3.8}, "Tl 6s": {"electrons_per_atom": 1.5, "centre_eV": -6.87, "lower_mark_eV": -8.5, "upper_mark_eV": -2.1}, "Tl 6p": {"electrons_per_atom": 2.8, "centre_eV": -2.33, "lower_mark_eV": -5.1, "upper_mark_eV": -0.3}}, "states_at_the_fermi_level_per_eV_per_atom": 0.3, "mean_states_per_eV_per_atom_in_ranges_from_the_fermi_level": {"−1.5 to 0 eV": 0.33, "−0.3 to 0 eV": 0.31, "0 to 0.3 eV": 0.29, "0 to 1.5 eV": 0.24}, "shares_at_the_fermi_level_percent": {"Tl 6p": 66, "Au 5d": 7, "Tl 6s": 5, "the rest": 21}, "states_at_the_fermi_level_per_eV_per_atom_of_its_element": {"Au 5d": 0.086, "Tl 6s": 0.059, "Tl 6p": 0.79}}, "ground_state": {"method": "r²SCAN", "program": "our DFT code", "energy_above_hull_meV_per_atom": 6, "magnetic_order": "none"}, "notes_on_the_results": {"notes": ["Within 1.5 eV of the Fermi level the density of states, per eV and atom and averaged over about 0.1 eV, is highest (0.37) at −1.00 eV. It stays above half of that from −1.78 to +1.48 eV, which reaches beyond those 1.5 eV. Within 1.5 eV of the Fermi level it is lowest (0.18) at the upper end of that range.", "The remaining notes are on the crystal's structure and ground state.", "Another structure of this formula, one from the Materials Project in space group Fm-3m, lies 6 meV per atom below the crystal."]}, "run_times": {"this_property": ["Our DFT code, r²SCAN single point with density of states (4 atoms, 9×9×9 k-mesh, 17×17×17 k-mesh for the density of states): 12 s on 4 vCPUs (AMD EPYC)."]}}